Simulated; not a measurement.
{"formula": "MnPt6Ga", "space_group": "P4/mmm", "property": "orbital make-up of the electronic states", "method": {"name": "r²SCAN, with Löwdin's projections of the states", "program": "our DFT code", "known_error": "In our tests on 61 crystals, our DFT code and VASP agreed within 0.05 eV on a centre and 1 point on a share nine times in ten, but another choice of orbitals often changes a share by 10 to 60% of itself, and typically moves a centre by 0.1 eV, or by 0.3 for an early metal's d and 0.7 for a metal's p."}, "notes": ["Our DFT code projects the states on free atoms' orbitals, made orthogonal by Löwdin's method, and our own script averages over energy, so counts and shares are approximate.", "A shell's centre is the mean energy of the middle 80% of its filled states, over all its element's atoms, and its marks are the means around their 10% and 90% points. Its count includes its share of the bonds, so a formally empty shell has one too.", "Energies are from the Fermi level, and states are counted down to −12 eV, or −17 for Ga 4s and Ga 4p. A shell may have gaps between its marks, so its centre is a mean and needn't be a level. Weight in a distant band can pull a mark far out, and the centre too.", "Densities of states are of both spins, and are converged to about 5%, except beside narrow peaks and in dips. Those at the Fermi level are averaged over about 0.1 eV, so beside a steep edge they take in its tail.", "The rest of the states lies in shells that aren't named, such as most elements' outer s, or in no orbital, as between the atoms. Most metals' empty p shells aren't projected on, so their neighbours' counts and shares take in part of that weight.", "These states are calculated without spin–orbit coupling, which would split Pt 5d.", "The remaining notes are on the crystal's structure and ground state.", "r²SCAN can give a metal moments that are too large, or that the real one lacks, and can choose the wrong order."], "values": {"filled_shells": {"Mn 3d": {"electrons_per_atom": 5.5, "centre_eV": -2.9, "lower_mark_eV": -5.2, "upper_mark_eV": -1.0}, "Pt 5d": {"electrons_per_atom": 9.0, "centre_eV": -3.49, "lower_mark_eV": -6.0, "upper_mark_eV": -1.0}, "Ga 4s": {"electrons_per_atom": 1.2, "centre_eV": -7.13, "lower_mark_eV": -9.9, "upper_mark_eV": -0.9}, "Ga 4p": {"electrons_per_atom": 2.2, "centre_eV": -5.01, "lower_mark_eV": -7.9, "upper_mark_eV": -1.6}}, "states_at_the_fermi_level_per_eV_per_atom": 0.8, "mean_states_per_eV_per_atom_in_ranges_from_the_fermi_level": {"−1.5 to 0 eV": 0.94, "−0.3 to 0 eV": 0.74, "0 to 0.3 eV": 0.72, "0 to 1.5 eV": 0.3}, "shares_at_the_fermi_level_percent": {"Pt 5d": 80, "Mn 3d": 4, "Ga 4s": 2, "Ga 4p": 2, "the rest": 11}, "states_at_the_fermi_level_per_eV_per_atom_of_its_element": {"Mn 3d": 0.27, "Pt 5d": 0.86, "Ga 4s": 0.15, "Ga 4p": 0.13}}, "structure": {"cell": {"a": 3.92, "c": 7.784}, "sites": [["Mn", "1a", 0, 0, 0], ["Pt", "1c", 0.5, 0.5, 0], ["Pt", "1d", 0.5, 0.5, 0.5], ["Pt", "4i", 0, 0.5, 0.2508], ["Ga", "1b", 0, 0, 0.5]], "relaxed_in": "r²SCAN", "starting_structure": "a calculated one from the Alexandria database"}, "ground_state": {"method": "r²SCAN", "program": "our DFT code", "energy_above_hull_meV_per_atom": 19, "magnetic_order": "ferromagnetic"}, "notes_on_the_results": {"notes": ["Within 1.5 eV of the Fermi level the density of states, per eV and atom and averaged over about 0.1 eV, is highest (1.30) at −1.20 eV. Within 1.5 eV of the Fermi level it is lowest (0.098) at +0.95 eV."]}, "run_times": {"this_property": ["Our DFT code, r²SCAN single point with density of states (8 atoms, 405 k-points, 2,601-point k-mesh for the density of states, spin-polarised): 30 s on 16 vCPUs (AMD EPYC)."]}}